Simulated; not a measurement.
{"material": "amorphous Y₀.₇Ga₀.₃O₀.₉₁N₀.₃₉ on 4H-SiC", "family": "amorphous insulators on GaN and silicon carbide", "design": {"channel": "4H-SiC", "host": "Y", "guest": "Ga", "share": 0.3, "nitrogen": 0.3}, "what": "one cell of amorphous Y₀.₇Ga₀.₃O₀.₉₁N₀.₃₉", "formula": "Ga14Y32N18O42", "method": "Quenched from the melt with the learned potential PET-MAD, which also gave the vibrations, and relaxed with its cell in r²SCAN (our DFT code). The gap with vibrations is from one snapshot, so its difference from the gap at rest is noisy. A gap is at Γ. It passes over one filled level for every 20 anions, and up to as many empty ones that are spread over fewer than ten atoms. The optical permittivity is from r²SCAN in VASP.", "check_against_measurements": {"summary": "Barriers for holes were compared with 18 photoemission values from three groups, mostly of simple oxides on GaN. A change of insulator within one group's values was 0.63 eV off, against 1.03 eV for predicting no change, but among the metal oxides alone it was hardly better than predicting no change. Barriers for electrons failed the same check (1.6 eV off, no better than no change), and oxynitrides, the interface's own dipole and the other properties are unchecked.", "properties": {"barrier for holes": {"bar": "missed, with an error in a change of 0.63 eV, where 0.5 was allowed and predicting no change gives 1.03", "least_change_taken_as_resolved": "0.65 eV"}}, "failed": {"barrier for electrons": "an error in a change of 1.63 eV, against a bar of 0.50 and 1.60 for predicting no change"}}, "known_limit": "Against 12 measured cases on GaN and SiC, ten of this method's conduction edges were within about 0.8 eV, as often high as low. MgO's was about 3 eV too low, and that of an oxide of Al and Ti 1.5 eV too high. So a change in the barrier for electrons between insulators was no better than predicting none.", "caveats": ["By our own rule, a cell is partly crystallised if its cations' strongest Bragg peak is over half a perfect crystal's. Glassy ones have 0.15 to 0.4 of it, and some lie between.", "The hybrid's gaps of these glasses can miss those of real films by about 2 eV either way. Silica's is 9.9 eV against a measured 8.9 (Afanas'ev and Stesmans, 2000), and MgO's barriers on GaN are 2.3 eV for holes and 0.1 for electrons, against a measured 1.2 and 2.8 (Supardan and colleagues, 2019)."], "quench_ps": 13.8, "partly_crystallised": false, "density_g_cm3": 5.115, "optical_permittivity_zz": 4.488, "gap_ev": {"r2scan": 2.617, "hse06": 3.449, "dielectric_dependent_pbe0": 3.96, "dielectric_dependent_pbe0_with_vibrations": 3.88}, "cations": {"Ga": {"anions_around": 3.786, "median_bond_angstrom": 1.906}, "Y": {"anions_around": 6.25, "median_bond_angstrom": 2.33}}, "largest_force_left_ev_angstrom": 0.034, "structure_from_learned_potential": {"lattice_angstrom": [[11.592, 0.0, 0.0], [0.0, 11.592, 0.0], [0.0, 0.0, 11.592]], "sites_fractional": [["Y", 0.8512, 0.4269, 0.6253], ["Y", 0.2301, 0.31, 0.1976], ["Ga", 0.8409, 0.7136, 0.4004], ["Y", 0.4523, 0.8561, 0.5362], ["N", 0.5581, 0.2638, 0.3471], ["Y", 0.4687, 0.261, 0.9362], ["Y", 0.7733, 0.2186, 0.1332], ["Y", 0.18, 0.4297, 0.609], ["N", 0.3355, 0.8728, 0.0483], ["O", 0.489, 0.9915, 0.4013], ["O", 0.1686, 0.9768, 0.2259], ["Y", 0.3741, 0.6095, 0.668], ["N", 0.8211, 0.5876, 0.5198], ["Y", 0.5566, 0.1309, 0.5327], ["N", 0.0091, 0.3421, 0.5553], ["O", 0.9057, 0.558, 0.7549], ["O", 0.2187, 0.53, 0.7642], ["O", 0.1852, 0.6687, 0.2717], ["O", 0.206, 0.6083, 0.5144], ["Y", 0.9722, 0.8894, 0.8452], ["Y", 0.5459, 0.4386, 0.1784], ["Ga", 0.6225, 0.3252, 0.6952], ["N", 0.227, 0.2541, 0.6967], ["N", 0.5007, 0.2282, 0.7268], ["O", 0.2815, 0.8875, 0.4374], ["Y", 0.6232, 0.5711, 0.5182], ["Y", 0.0587, 0.6073, 0.3925], ["Y", 0.0785, 0.7281, 0.1274], ["O", 0.8417, 0.798, 0.7207], ["Ga", 0.7078, 0.3098, 0.3975], ["Ga", 0.4473, 0.9797, 0.9988], ["N", 0.3845, 0.4341, 0.5569], ["N", 0.0877, 0.1763, 0.3709], ["N", 0.6923, 0.7893, 0.4088], ["N", 0.8416, 0.3158, 0.3117], ["O", 0.7309, 0.492, 0.1273], ["Ga", 0.9051, 0.682, 0.6289], ["O", 0.0683, 0.4276, 0.3004], ["O", 0.5745, 0.6057, 0.7044], ["Y", 0.3003, 0.4972, 0.9616], ["Ga", 0.0355, 0.2844, 0.9775], ["O", 0.9216, 0.0324, 0.71], ["O", 0.6407, 0.795, 0.1573], ["O", 0.3589, 0.4179, 0.3002], ["Ga", 0.5397, 0.5623, 0.857], ["Ga", 0.5931, 0.7191, 0.3014], ["O", 0.3172, 0.7937, 0.677], ["Y", 0.7066, 0.9605, 0.0411], ["O", 0.4398, 0.7539, 0.2627], ["N", 0.9138, 0.6626, 0.2549], ["Ga", 0.568, 0.9896, 0.7525], ["O", 0.5201, 0.0153, 0.1526], ["O", 0.996, 0.2346, 0.8299], ["O", 0.4525, 0.4334, 0.8579], ["O", 0.7888, 0.1089, 0.9748], ["Y", 0.7922, 0.9432, 0.594], ["Y", 0.1553, 0.8281, 0.5763], ["O", 0.6866, 0.0808, 0.6951], ["Y", 0.2959, 0.0777, 0.7463], ["O", 0.4074, 0.6655, 0.8756], ["N", 0.9763, 0.7705, 0.5036], ["Y", 0.0552, 0.1737, 0.6558], ["Y", 0.355, 0.9234, 0.2495], ["Y", 0.782, 0.6857, 0.0905], ["O", 0.7724, 0.0437, 0.1981], ["Y", 0.681, 0.7665, 0.8108], ["Ga", 0.0736, 0.106, 0.231], ["N", 0.5668, 0.9257, 0.9008], ["Y", 0.3453, 0.6062, 0.3571], ["O", 0.9354, 0.594, 0.0172], ["O", 0.4448, 0.0121, 0.6508], ["O", 0.0539, 0.8776, 0.0182], ["Y", 0.0589, 0.5764, 0.8655], ["O", 0.082, 0.7547, 0.7709], ["Ga", 0.3765, 0.2978, 0.6511], ["Ga", 0.9899, 0.3057, 0.394], ["O", 0.5722, 0.5614, 0.3277], ["Ga", 0.4977, 0.1764, 0.21], ["N", 0.5834, 0.2584, 0.0936], ["Y", 0.2471, 0.0824, 0.4327], ["O", 0.3419, 0.3368, 0.054], ["N", 0.6729, 0.3683, 0.5448], ["O", 0.119, 0.4205, 0.9773], ["Y", 0.9116, 0.464, 0.1898], ["O", 0.1715, 0.9713, 0.8404], ["O", 0.4268, 0.5599, 0.1005], ["Y", 0.8164, 0.1688, 0.8108], ["O", 0.6194, 0.8646, 0.6551], ["O", 0.3756, 0.2033, 0.4986], ["O", 0.3401, 0.1517, 0.2464], ["N", 0.6575, 0.6242, 0.9436], ["Y", 0.7921, 0.4728, 0.9279], ["O", 0.8904, 0.3404, 0.0353], ["N", 0.7467, 0.3516, 0.7889], ["Ga", 0.4286, 0.3422, 0.4243], ["O", 0.7213, 0.0599, 0.4642], ["O", 0.3621, 0.1002, 0.9339], ["Y", 0.4755, 0.7275, 0.0559], ["O", 0.8086, 0.8296, 0.9553], ["O", 0.454, 0.6726, 0.5031], ["N", 0.0975, 0.1833, 0.0922], ["Y", 0.186, 0.015, 0.0261], ["O", 0.1839, 0.6573, 0.9867], ["Y", 0.6604, 0.9648, 0.3198], ["Y", 0.2527, 0.79, 0.8658], ["O", 0.1696, 0.0255, 0.5982]]}, "structure_after_r2scan": {"lattice_angstrom": [[11.539, -0.3, 0.057], [-0.3, 11.77, 0.124], [0.057, 0.124, 11.35]], "sites_fractional": [["Y", 0.8449, 0.4204, 0.6114], ["Y", 0.2189, 0.3076, 0.2085], ["Ga", 0.8557, 0.7098, 0.3903], ["Y", 0.4464, 0.8549, 0.5375], ["N", 0.5661, 0.2653, 0.3292], ["Y", 0.4465, 0.2765, 0.9323], ["Y", 0.7636, 0.211, 0.1354], ["Y", 0.1358, 0.4335, 0.644], ["N", 0.3341, 0.8775, 0.0577], ["O", 0.4961, 0.9957, 0.4044], ["O", 0.154, 0.9649, 0.2224], ["Y", 0.3619, 0.6004, 0.6637], ["N", 0.812, 0.5841, 0.5099], ["Y", 0.5615, 0.1322, 0.534], ["N", 0.9931, 0.3222, 0.5536], ["O", 0.976, 0.5415, 0.6958], ["O", 0.2088, 0.5357, 0.7889], ["O", 0.2061, 0.6813, 0.2855], ["O", 0.2147, 0.5647, 0.5194], ["Y", 0.9726, 0.8888, 0.8412], ["Y", 0.5428, 0.4489, 0.1797], ["Ga", 0.617, 0.319, 0.6966], ["N", 0.2232, 0.2664, 0.6943], ["N", 0.484, 0.2325, 0.73], ["O", 0.2802, 0.8989, 0.4397], ["Y", 0.6081, 0.5565, 0.5257], ["Y", 0.0748, 0.5985, 0.392], ["Y", 0.1029, 0.7717, 0.153], ["O", 0.8441, 0.7803, 0.7097], ["Ga", 0.7172, 0.3069, 0.3868], ["Ga", 0.4539, 0.9831, 0.002], ["N", 0.4327, 0.442, 0.5538], ["N", 0.0953, 0.1765, 0.3595], ["N", 0.7227, 0.806, 0.4034], ["N", 0.8518, 0.3081, 0.2994], ["O", 0.7358, 0.49, 0.1515], ["Ga", 0.9131, 0.6725, 0.6142], ["O", 0.0777, 0.4239, 0.2962], ["O", 0.5687, 0.6137, 0.7119], ["Y", 0.2809, 0.5107, 0.9795], ["Ga", 0.028, 0.2837, 0.9819], ["O", 0.9168, 0.0276, 0.7114], ["O", 0.6534, 0.7923, 0.1567], ["O", 0.3664, 0.4071, 0.3018], ["Ga", 0.5192, 0.5687, 0.8643], ["Ga", 0.6078, 0.7297, 0.3123], ["O", 0.3111, 0.7826, 0.6721], ["Y", 0.7197, 0.9491, 0.0398], ["O", 0.4569, 0.7729, 0.2762], ["N", 0.9359, 0.6618, 0.2403], ["Ga", 0.57, 0.9781, 0.7592], ["O", 0.5368, 0.03, 0.1482], ["O", 0.9981, 0.2387, 0.8288], ["O", 0.4224, 0.4455, 0.8509], ["O", 0.767, 0.1113, 0.9688], ["Y", 0.7861, 0.938, 0.589], ["Y", 0.1529, 0.8423, 0.5826], ["O", 0.6817, 0.0811, 0.6964], ["Y", 0.3084, 0.0938, 0.7389], ["O", 0.3968, 0.6712, 0.8909], ["N", 0.997, 0.7564, 0.4914], ["Y", 0.0556, 0.1672, 0.6553], ["Y", 0.3608, 0.9282, 0.256], ["Y", 0.7881, 0.6753, 0.0933], ["O", 0.795, 0.0383, 0.1943], ["Y", 0.6813, 0.7534, 0.8101], ["Ga", 0.0606, 0.093, 0.227], ["N", 0.5661, 0.9102, 0.9095], ["Y", 0.3617, 0.599, 0.3484], ["O", 0.8897, 0.5665, 0.9815], ["O", 0.4482, 0.0055, 0.657], ["O", 0.0525, 0.8889, 0.0131], ["Y", 0.0431, 0.5886, 0.8724], ["O", 0.0812, 0.7611, 0.7743], ["Ga", 0.3729, 0.3174, 0.6469], ["Ga", 0.9919, 0.2956, 0.389], ["O", 0.5729, 0.5736, 0.3294], ["Ga", 0.497, 0.1861, 0.1957], ["N", 0.5814, 0.2846, 0.0734], ["Y", 0.2506, 0.0894, 0.4272], ["O", 0.3239, 0.3447, 0.0554], ["N", 0.6682, 0.3447, 0.5372], ["O", 0.0933, 0.4308, 0.0128], ["Y", 0.9319, 0.4601, 0.1691], ["O", 0.1849, 0.9749, 0.8339], ["O", 0.4077, 0.5728, 0.1298], ["Y", 0.8146, 0.174, 0.8061], ["O", 0.6197, 0.8605, 0.6595], ["O", 0.3809, 0.2067, 0.5005], ["O", 0.3414, 0.1411, 0.2364], ["N", 0.6354, 0.6142, 0.9643], ["Y", 0.7433, 0.4439, 0.9558], ["O", 0.8765, 0.3268, 0.0317], ["N", 0.7458, 0.3548, 0.7839], ["Ga", 0.4478, 0.3402, 0.4231], ["O", 0.727, 0.0648, 0.464], ["O", 0.3697, 0.0998, 0.9353], ["Y", 0.4771, 0.7339, 0.0654], ["O", 0.8115, 0.8215, 0.9476], ["O", 0.4568, 0.6763, 0.5036], ["N", 0.0925, 0.1781, 0.0883], ["Y", 0.1921, 0.0248, 0.0214], ["O", 0.1651, 0.67, 0.001], ["Y", 0.6682, 0.9717, 0.3182], ["Y", 0.2522, 0.7937, 0.8691], ["O", 0.1712, 0.0331, 0.5963]]}, "run_times": ["r²SCAN and HSE06 on the channel's crystal in our DFT code (8 atoms): 8 s on 16 vCPUs (Intel Xeon).", "melt, quench and vibrations of the glass with PET-MAD, 6 runs (106 atoms): 894 to 1,851 s each on 4 vCPUs (AMD EPYC, Intel Xeon).", "r²SCAN relaxation of the glass in our DFT code, 6 runs (106 atoms): 203 to 1,067 s each on 16 vCPUs (Intel Xeon).", "levels of the glass in our DFT code, once with HSE06 and twice with dielectric-dependent PBE0, 6 runs (106 atoms): 398 to 721 s each on 16 vCPUs (Intel Xeon).", "melt and quench of the insulator on the channel with PET-MAD, 10 runs (280 atoms): 864 to 1,593 s each on 16 vCPUs (AMD EPYC, Intel Xeon).", "r²SCAN relaxation of the stack in our DFT code, 10 runs (376 atoms): 306 to 758 s each on 16 vCPUs (Intel Xeon)."]}